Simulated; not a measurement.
{"formula": "Sr2Ni2GeN", "space_group": "Immm", "property": "orbital make-up of the electronic states", "method": {"name": "r²SCAN, with Löwdin's projections of the states", "program": "our DFT code", "known_error": "In our tests on 61 crystals, our DFT code and VASP agreed within 0.05 eV on a centre and 1 point on a share nine times in ten, but another choice of orbitals often changes a share by 10 to 60% of itself, and typically moves a centre by 0.1 eV, or by 0.3 for an early metal's d and 0.7 for a metal's p."}, "notes": ["Our DFT code projects the states on free atoms' orbitals, made orthogonal by Löwdin's method, and our own script averages over energy, so counts and shares are approximate.", "A shell's centre is the mean energy of the middle 80% of its filled states, over all its element's atoms, and its marks are the means around their 10% and 90% points. Its count includes its share of the bonds, so a formally empty shell has one too.", "What a shell has below the lowest energy that is counted, as in the 2s bands of N, O and F, is left out, so its count can be short.", "Energies are from the Fermi level, and states are counted down to −12 eV, or −17 for Ge 4s. A shell may have gaps between its marks, so its centre is a mean and needn't be a level. Weight in a distant band can pull a mark far out, and the centre too.", "Densities of states are of both spins, and are converged to about 5%, except beside narrow peaks and in dips. Those at the Fermi level are averaged over about 0.1 eV, so beside a steep edge they take in its tail.", "The rest of the states lies in shells that aren't named, such as most elements' outer s, or in no orbital, as between the atoms. Most metals' empty p shells aren't projected on, so their neighbours' counts and shares take in part of that weight.", "The empty d shell of Sr is projected on for the shares, and not for the counts.", "The d shell of Sr is wide enough to take in part of the neighbours' states, so its weight at the Fermi level can be too high."], "caution": "The crystal's structure or ground state is in some doubt; see the notes after the results.", "structure": {"cell": {"a": 4.017, "b": 6.123, "c": 9.337}, "sites": [["Sr", "4i", 0, 0, 0.316], ["Ni", "4g", 0, 0.2064, 0], ["Ge", "2b", 0, 0.5, 0.5], ["N", "2d", 0.5, 0, 0.5]], "relaxed_in": "r²SCAN", "starting_structure": "a calculated one, made by putting other elements into a structure from the Materials Project or the Crystallography Open Database and relaxing it with the learned potential PET-OMat"}, "values": {"filled_shells": {"Ni 3d": {"electrons_per_atom": 8.8, "centre_eV": -2.2, "lower_mark_eV": -4.2, "upper_mark_eV": -1.0}, "Ge 4s": {"electrons_per_atom": 1.6, "centre_eV": -9.1, "lower_mark_eV": -9.7, "upper_mark_eV": -5.7}, "Ge 4p": {"electrons_per_atom": 3.7, "centre_eV": -2.9, "lower_mark_eV": -4.6, "upper_mark_eV": -0.6}, "N 2p": {"electrons_per_atom": 4.5, "centre_eV": -4.0, "lower_mark_eV": -5.7, "upper_mark_eV": -0.9}}, "states_at_the_fermi_level_per_eV_per_atom": 0.49, "mean_states_per_eV_per_atom_in_ranges_from_the_fermi_level": {"−1.5 to 0 eV": 0.58, "−0.3 to 0 eV": 0.59, "0 to 0.3 eV": 0.53, "0 to 1.5 eV": 0.45}, "shares_at_the_fermi_level_percent": {"Ni 3d": 48, "Sr 4d": 17, "N 2p": 16, "Ge 4p": 13, "Ge 4s": 1, "the rest": 5}, "states_at_the_fermi_level_per_eV_per_atom_of_its_element": {"Sr 4d": 0.25, "Ni 3d": 0.71, "Ge 4s": 0.03, "Ge 4p": 0.39, "N 2p": 0.47}}, "ground_state": {"method": "r²SCAN", "program": "our DFT code", "energy_above_hull_meV_per_atom": 6, "magnetic_order": "ferromagnetic", "kind_of_order_is_decided_in_this_method": false}, "notes_on_the_results": {"notes": ["Within 1.5 eV of the Fermi level the density of states, per eV and atom and averaged over about 0.1 eV, is highest (1.15) at the lower end of that range. Within 1.5 eV of the Fermi level it is lowest (0.32) at +0.90 eV.", "The remaining notes are on the crystal's structure and ground state.", "The magnetic order is undecided, since the lowest states are too close to rank with confidence. DFT often gives a metal weak moments that the real one lacks, so this one's may not be real."]}, "run_times": {"this_property": ["Our DFT code, r²SCAN single point with density of states, 2 runs (6 atoms, 11×11×11 k-mesh, 20×20×20 k-mesh for the density of states, spin-polarised): 81 to 83 s each on 16 vCPUs (AMD EPYC).", "Of these, the runs added for the analysis of the shells (methods run: r²SCAN) used 22 vCPU-minutes.", "Of these, the runs added for the analysis of the Fermi level (methods run: r²SCAN) used 22 vCPU-minutes.", "A calculation may also rest on runs that weren't added for it."]}}